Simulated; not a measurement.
{"formula": "Sc3Pd12Zn", "space_group": "P4/mmm", "property": "electric field gradients and quadrupole couplings", "method": {"name": "r²SCAN", "program": "our DFT code", "known_error": "In our tests on 74 crystals, 83 quadrupole couplings of various elements lay typically 10% from the measured ones, and within 25% four times in five, though small ones can be far off."}, "notes": ["The gradients are for atoms at rest. Vzz is the tensor's principal value of largest size. A coupling is the size of eQVzz/h, for the isotope's tabulated quadrupole moment Q (Stone, IAEA, INDC(NDS)-0833, 2021). A site's number counts its element's sites in the structure's order."], "caution": "Some of these results are doubtful; see the notes after them.", "structure": {"cell": {"a": 3.957, "c": 15.745}, "sites": [["Sc", "1a", 0, 0, 0], ["Sc", "2g", 0, 0, 0.2548], ["Pd", "1c", 0.5, 0.5, 0], ["Pd", "1d", 0.5, 0.5, 0.5], ["Pd", "2h", 0.5, 0.5, 0.2525], ["Pd", "4i", 0, 0.5, 0.1265], ["Pd", "4i", 0, 0.5, 0.3796], ["Zn", "1b", 0, 0, 0.5]], "relaxed_in": "r²SCAN", "starting_structure": "a calculated one from the Alexandria database"}, "values": {"sites": {"Sc1": {"Vzz_1e21_V_per_m2": -0.02}, "Sc2": {"Vzz_1e21_V_per_m2": -0.01}, "Pd1": {"Vzz_1e21_V_per_m2": -8.36, "asymmetry": 0.0, "isotope": "105Pd", "quadrupole_coupling_size_MHz": 133, "highest_NQR_line_MHz": 40.0}, "Pd2": {"Vzz_1e21_V_per_m2": null}, "Pd3": {"Vzz_1e21_V_per_m2": -8.74, "asymmetry": 0.0, "isotope": "105Pd", "quadrupole_coupling_size_MHz": 139, "highest_NQR_line_MHz": 41.8}, "Pd4": {"Vzz_1e21_V_per_m2": -8.22, "asymmetry": 0.2, "isotope": "105Pd", "quadrupole_coupling_size_MHz": 131, "highest_NQR_line_MHz": 39.0}, "Pd5": {"Vzz_1e21_V_per_m2": -4.24, "asymmetry": 0.08, "isotope": "105Pd", "quadrupole_coupling_size_MHz": 67.6, "highest_NQR_line_MHz": 20.3}, "Zn": {"Vzz_1e21_V_per_m2": 0.01}}}, "ground_state": {"method": "r²SCAN", "program": "our DFT code", "energy_above_hull_meV_per_atom": 17, "magnetic_order": "none"}, "notes_on_the_results": {"notes": ["In 10²¹ V/m², Vzz comes out as −0.71 (asymmetry 0.00) at Pd2. That isn't given as a value, since it changes much with the k-points.", "At Sc1, a coarser mesh of k-points changes the gradient by 102%.", "At Sc2, a coarser mesh of k-points changes the gradient by 69%.", "The gradient at Pd1, Pd3, Pd4 and Pd5 is what is left of large parts that cancel. In our repeats of gradients over 0.3 × 10²¹ V/m² that passed our other checks, our DFT code's and VASP's sizes differed by over a quarter at 3 of 36 sites of Pd and 12 of 55 of Pt.", "At Pd1, Pd3, Pd4, Pd5 and Zn, a coarser mesh of k-points may change the gradient by up to a quarter, or by 0.04 × 10²¹ V/m² where it is small.", "At Sc1 the asymmetry comes out as 0.00, with Vzz along c, and 45Sc's coupling and highest NQR line as 0.118 and 0.025 MHz. Only Vzz is given as a value, and it shows only that the gradient is near zero, since in a metal so small a one may be mostly the k-mesh's noise.", "At Sc2 the asymmetry comes out as 0.00, with Vzz along c, and 45Sc's coupling and highest NQR line as 0.074 and 0.016 MHz. Only Vzz is given as a value, and it shows only that the gradient is near zero, since in a metal so small a one may be mostly the k-mesh's noise.", "At Zn the asymmetry comes out as 0.00, and 67Zn's coupling and highest NQR line as 0.043 and 0.013 MHz. Only Vzz is given as a value, and it shows only that the gradient is near zero, since in a metal so small a one may be mostly the k-mesh's noise."]}, "run_times": {"this_property": ["Our DFT code, r²SCAN single point with electric field gradients (16 atoms, 768 k-points): 27 s on 16 vCPUs (Intel Xeon).", "Our DFT code, r²SCAN single point with electric field gradients (16 atoms, 392 k-points): 72 s on 4 vCPUs (Intel Xeon).", "Together these used 12 vCPU-minutes."]}}